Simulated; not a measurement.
{"formula": "YTeSe", "space_group": "Immm", "property": "Bader charges", "method": {"name": "r²SCAN+rVV10, with Bader's analysis of the density", "program": "our DFT code", "known_error": "In our tests on over 100 crystals, our DFT code's and VASP's mean charges of an element differed by 0.01 e in the median, and by about 0.3 e at most, in perchlorates, where our DFT code's match a calculation with all the electrons."}, "notes": ["A Bader charge is not an oxidation state: in a salt it's usually smaller, and in an alloy it also counts how the atoms share the space.", "Our own script averages the atoms' charges, and gives any maximum of the density on a bond between two like atoms of a non-metal or metalloid to those atoms.", "Electrons between the atoms, as in an electride, count as an atom's unless the density has a maximum there.", "The values leave out spin–orbit coupling."], "values": {"mean_charges_e": {"Y": 1.91, "Te": -0.64, "Se": -1.27}, "mean_basin_volumes_Å3": {"Y": 15.6, "Te": 35.3, "Se": 31.9}}, "structure": {"cell": {"a": 4.15, "b": 5.757, "c": 13.859}, "sites": [["Y", "4i", 0, 0, 0.3452], ["Te", "4g", 0, 0.2475, 0], ["Se", "4j", 0.5, 0, 0.2109]], "relaxed_in": "r²SCAN+rVV10", "starting_structure": "a calculated one from the Alexandria database"}, "ground_state": {"method": "r²SCAN+rVV10", "program": "our DFT code", "energy_above_hull_meV_per_atom": 28, "magnetic_order": "none"}, "run_times": {"this_property": ["Our DFT code, r²SCAN+rVV10 single point with Bader charges (6 atoms, 560 k-points): 27 s on 4 vCPUs (AMD EPYC)."]}}